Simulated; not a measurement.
{"formula": "AuRhS2", "space_group": "R-3m", "property": "Seebeck coefficient against doping and temperature", "of": {"carriers": "holes"}, "method": {"name": "Boltzmann equation at a constant relaxation time, on HSE06's bands with spin–orbit coupling, as our own script fitted them to its levels and r²SCAN's", "program": "The DFT code and BoltzTraP2 26.3.1", "known_error": "In our tests on 16 doped crystals with gaps under 1 eV in r²SCAN, it missed 66 measured coefficients by 20 μV/K in the median, and nine in ten by under 70."}, "notes": ["BoltzTraP2 interpolated the bands from 473 k-points that symmetry leaves distinct, and misses further points near the edges by about 1 meV.", "Each mass is that of one parabolic band with as many holes and the same conductivity or Seebeck coefficient.", "The values without an axis are for grains of all orientations side by side.", "While one sign of carrier conducts, the coefficient depends on how the relaxation time changes with energy, and not on its length. The second set of values has scattering in proportion to the density of states, which in doped crystals missed measurements by more, nearly always falling short, and sometimes had the wrong sign.", "Doping only moves the Fermi level in the static crystal's bands, which is crude at 10²¹ per cm³. Phonon drag and polarons are left out, and whether the crystal can be so doped or so heated isn't calculated."], "caution": "Some of these results are doubtful; see the notes after them.", "structure": {"cell": {"a": 3.548, "c": 20.897}, "sites": [["Au", "3a", 0, 0, 0], ["Rh", "3b", 0, 0, 0.5], ["S", "6c", 0, 0, 0.1099]], "relaxed_in": "r²SCAN", "starting_structure": "a calculated one from the Open Quantum Materials Database"}, "values": {"net_doping_per_cm3": [1e+18, 1e+19, 1e+20, 1e+21], "seebeck_coefficient_microvolt_per_K": {"300 K": [606, 409, 218, 62], "600 K": [690, 492, 296, 118], "900 K": [739, 542, 345, 160]}, "seebeck_coefficient_with_scattering_by_density_of_states_microvolt_per_K": {"300 K": [555, 359, 182, 48], "600 K": [654, 456, 263, 85], "900 K": [696, 500, 304, 116]}, "seebeck_coefficient_by_axis_microvolt_per_K": {"a": {"300 K": [644, 446, 251, 73], "600 K": [718, 520, 322, 130], "900 K": [762, 566, 367, 175]}, "c": {"300 K": [592, 395, 205, 55], "600 K": [676, 478, 282, 108], "900 K": [724, 527, 330, 147]}}, "conductivity_over_relaxation_time_1e18_per_ohm_m_s": {"300 K": [0.024, 0.24, 2.4, 25], "600 K": [0.024, 0.24, 2.4, 25], "900 K": [0.025, 0.25, 2.5, 25]}, "conductivity_over_relaxation_time_by_axis_1e18_per_ohm_m_s": {"a": {"300 K": [0.0096, 0.096, 1.0, 16], "600 K": [0.013, 0.13, 1.3, 16], "900 K": [0.015, 0.15, 1.5, 16]}, "c": {"300 K": [0.052, 0.52, 5.1, 44], "600 K": [0.048, 0.48, 4.7, 44], "900 K": [0.045, 0.45, 4.5, 42]}}, "undoped_seebeck_coefficient_microvolt_per_K": {"900 K": -459}, "undoped_seebeck_coefficient_with_scattering_by_density_of_states_microvolt_per_K": {"900 K": -644}, "undoped_seebeck_coefficient_by_axis_microvolt_per_K": {"a": {"900 K": -599}, "c": {"900 K": -308}}, "undoped_conductivity_over_relaxation_time_1e18_per_ohm_m_s": {"900 K": 0.0015}, "undoped_conductivity_over_relaxation_time_by_axis_1e18_per_ohm_m_s": {"a": {"900 K": 0.0012}, "c": {"900 K": 0.0021}}, "undoped_carriers_of_each_sign_per_cm3": {"900 K": 1.6e+16}, "fermi_level_below_the_valence_band_top_eV": {"300 K": [-0.11, -0.05, 0.01, 0.16], "600 K": [-0.28, -0.16, -0.04, 0.15], "900 K": [-0.47, -0.29, -0.11, 0.13]}, "conductivity_mass_in_electron_masses": {"300 K": [1.2, 1.2, 1.2, 1.1], "600 K": [1.2, 1.2, 1.2, 1.1], "900 K": [1.1, 1.1, 1.1, 1.1]}, "seebeck_mass_in_electron_masses": {"300 K": [2.4, 2.4, 2.4, 2.1], "600 K": [2.3, 2.3, 2.3, 2.2], "900 K": [2.3, 2.3, 2.3, 2.2]}, "highest_power_factor_over_relaxation_time_1e10_W_per_m_K2_s": {"300 K": 13, "600 K": 35, "900 K": 64}, "doping_at_that_power_factor_per_cm3": {"300 K": 3e+20, "600 K": 8e+20, "900 K": 1e+21}, "seebeck_coefficient_at_that_power_factor_microvolt_per_K": {"300 K": 140, "600 K": 135, "900 K": 160}, "gap_of_these_bands_eV": 1.53}, "ground_state": {"method": "r²SCAN", "program": "dft", "energy_above_hull_meV_per_atom": 0, "magnetic_order": "none"}, "notes_on_the_results": {"notes": ["The bands are r²SCAN's, corrected by a fit to HSE06's own levels at 62 k-points. Near the edges the fit misses a point that is left out of it by about 4 meV, on average.", "The bands have a gap of 1.53 eV, against a gap of 0.89 eV in r²SCAN with spin–orbit coupling.", "Within 0.3 eV of their top, the valence bands have maxima at the zone-boundary point k = (0, 0, 1.5) (one valley) and at the zone-boundary point k = (0, 0, 1.5) (one valley, 0.24 eV lower). Here k is in the reciprocal axes of the conventional cell. Valleys with a barrier of under 15 meV between them count as one.", "The undoped values hang on the gap, and the coefficient above all on the assumption that electrons and holes have the same relaxation time. At 900 K they hold only for a perfect crystal, since a real one's defects can outnumber so few carriers. At 300 and 600 K the gap is too wide for the sums to give them.", "The highest power factor is sought among the dopings of 10¹⁷ to 10²¹ per cm³ that give the coefficient the carriers' own sign, and leave the Fermi level within 0.5 eV of the gap. At 900 K it is still rising at one of those limits.", "The remaining notes are on the crystal's structure and ground state.", "At its size, the gap in r²SCAN is typically 20 to 40% too narrow, by our tests, and can be under half the real one."]}, "run_times": {"this_property": ["r²SCAN+SOC single point with band energies, 4 runs (4 atoms, 196 k-points): from 12 s (bands at 14 k-points) to 35 s (bands at 66 k-points) on 4 vCPUs (Intel Xeon), summing to 80 s.", "r²SCAN+SOC single point with band energies, 2 runs (4 atoms, 196 k-points): 11 s (bands at 237 k-points) and 13 s (bands at 259 k-points) on 16 vCPUs (AMD EPYC).", "Gaussian-process model of a hybrid's correction to the bands, 3 runs: 1 to 2 s each on 4 vCPUs (AMD EPYC), summing to 4 s.", "HSE06+SOC single point with band energies, 2 runs (4 atoms, 100 k-points, light settings): 33 s (bands at 20 k-points) and 36 s (bands at 28 k-points) on 16 vCPUs (AMD EPYC).", "BoltzTraP2, band interpolation and Boltzmann transport (4 atoms, 4 bands, 473 irreducible k-points): 6 s on 4 vCPUs (AMD EPYC).", "BoltzTraP2, band interpolation and search for valleys (4 atoms, 4 bands, 473 irreducible k-points): 5 s on 4 vCPUs (AMD EPYC).", "Together these used 31 vCPU-minutes."]}}